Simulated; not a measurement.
{"material": "amorphous Zr₈₀Si₁₀Ta₁₀ oxide", "family": "amorphous high-κ oxides", "design": {"base": "Zr", "second": "Si", "second_percent": 10, "third": "Ta", "third_percent": 10, "fourth": null, "fourth_percent": 0, "nitrogen": 0}, "nominal_atomic_percent": {"O": 67.21, "Si": 3.28, "Ta": 3.28, "Zr": 26.23}, "method": "One cell of this glass, which learned potentials quenched from the melt and DFT then relaxed. One cell's values scatter about the glass's. Springs kept the hot anions from pairing. So fast a quench leaves more disorder than a real glass has, and the composition may really crystallise or unmix. VASP then calculated the cells in r²SCAN+rVV10 at one k-point, without spin. A cell counts as relaxed if no force is over 0.15 eV/Å. A learned potential proposes how the ions follow a strain or a field, and directions in which it slides are pinned. That can leave one cell's modulus a fifth too high. The moduli are Voigt's averages, an upper bound. Neighbours are counted within 1.32 times the cation's usual distance to its three nearest anions, and their means are over the cations. The mean bond length averages each kind of bond's median. The formation energy is from the elements' crystals and molecules, whose runs had their own cutoff and k-meshes, with no correction. The electrons' responses are plain r²SCAN's. The spectrum is of independent electrons on a finer mesh, with the empty bands raised by HSE06's shift. Tauc's line is fitted where α is 30,000 to 200,000 per cm, and no gap is given where it ends well below the cells' lowest transitions. The index is at 633 nm, from ε∞ in a finite field, with that spectrum's dispersion.", "check_against_measurements": {"summary": "Against measurements on dense films and bulk glasses of oxides and oxynitrides, this method's mean error, and its root-mean-square error in a change, were: density 1% low and 5% (45 cases); Young's modulus 18% low and 21% (29 cases); index 1% high and 3% (34 cases); dielectric constant κ 3% low and 37% (76 cases); Tauc gap 13% low and 23% (31 cases, and 1 with no value). Over amorphous materials of all sorts, they were 1% high and 2% for 50 bond lengths, and 1% high and 13% for 53 coordination numbers. No formation energy or thermal conductivity was compared.", "properties": {"density": {"bar": "met", "least_change_taken_as_resolved": "12%"}, "Young's modulus": {"bar": "missed, with an error in a change of 21% (23% among films), against a bar of 11% and 64% for predicting no change", "least_change_taken_as_resolved": "26%"}, "refractive index": {"bar": "missed, with an error in a change of 4.1% among films, against a bar of 3.5% and 19% for predicting no change", "least_change_taken_as_resolved": "7%"}, "dielectric constant κ": {"bar": "missed, with an error in a change of 37% (45% among films), against a bar of 15% and 90% for predicting no change", "least_change_taken_as_resolved": "57%"}, "Tauc gap": {"bar": "missed, with an error in a change of 23%, against a bar of 9% and 39% for predicting no change", "least_change_taken_as_resolved": "26%"}, "mean bond length": {"bar": "missed, with an error in a change of 2.7% among films, against a bar of 2% and 22% for predicting no change", "least_change_taken_as_resolved": "4%"}, "mean coordination number": {"bar": "missed, with an error in a change of 13% (15% among films), against a bar of 10% and 69% for predicting no change", "least_change_taken_as_resolved": "17%"}}}, "known_limit": "In the comparison with measurements, five of nine films with much La or Zr had a calculated κ of 1.6 to 1.8 times the measured one, though two of LaLuO₃ had a third too little. So a rise in κ that comes from adding either may not be real.", "atoms_in_the_cell": {"O": 67, "Si": 4, "Ta": 2, "Zr": 27}, "density_g_per_cm3": 5.362, "youngs_modulus_gpa": 127.405, "mean_coordination": 6.152, "mean_bond_length_angstrom": 2.075, "formation_energy_ev_per_atom": -3.512, "static_dielectric_constant": 23.577, "refractive_index": 2.132, "tauc_gap_ev": 4.996, "bulk_modulus_gpa": 112.362, "shear_modulus_gpa": 48.59, "electronic_dielectric_constant": 4.389, "hse06_gap_between_levels_at_gamma_ev": 4.968, "failures": [], "structure_from_the_learned_potential": {"cubic_cell_side_angstrom": 10.755, "positions_angstrom": {"O": [[1.908, 6.184, 10.389], [1.624, 2.17, 3.645], [1.144, 8.653, 8.742], [0.168, 0.893, 0.488], [3.487, 4.371, 9.091], [4.692, 0.036, 6.241], [4.775, 6.927, 8.485], [5.793, 4.76, 7.676], [4.401, 8.176, 6.05], [6.958, 3.409, 1.662], [0.771, 3.376, 1.037], [9.118, 4.446, 2.88], [7.374, 6.188, 10.137], [0.541, 5.628, 2.388], [8.716, 3.689, 7.786], [9.244, 10.061, 3.988], [5.766, 9.923, 3.975], [9.062, 6.207, 5.045], [6.006, 6.991, 2.136], [6.759, 4.795, 3.777], [3.194, 2.148, 0.211], [4.812, 9.339, 1.698], [9.92, 6.837, 9.902], [2.572, 6.893, 7.463], [8.59, 0.597, 6.156], [6.567, 8.744, 10.638], [6.946, 0.95, 8.415], [2.582, 9.798, 10.752], [6.953, 1.229, 3.549], [1.889, 7.643, 1.852], [0.658, 3.36, 6.85], [7.516, 7.93, 4.046], [2.822, 1.889, 5.891], [2.272, 9.587, 6.183], [3.409, 8.139, 3.58], [8.28, 10.037, 1.209], [4.112, 5.652, 4.307], [9.095, 7.138, 1.655], [10.195, 1.379, 8.796], [4.693, 2.776, 3.308], [7.083, 9.268, 6.338], [4.399, 7.251, 0.114], [6.667, 3.54, 9.753], [2.986, 4.647, 2.337], [4.385, 1.998, 8.286], [1.955, 0.91, 8.779], [9.575, 1.914, 2.741], [9.027, 9.73, 9.434], [1.041, 10.205, 3.068], [0.2, 0.517, 5.748], [6.222, 6.675, 5.712], [1.366, 4.519, 4.449], [9.797, 8.84, 6.242], [10.654, 8.988, 0.604], [3.863, 9.503, 8.402], [9.111, 4.047, 10.61], [1.049, 6.862, 5.1], [9.504, 3.324, 5.11], [8.384, 1.782, 0.053], [5.609, 0.695, 0.39], [4.743, 4.62, 0.56], [6.68, 2.422, 5.851], [10.568, 6.144, 7.426], [3.371, 4.276, 6.414], [1.06, 3.45, 9.402], [7.991, 6.853, 7.695], [3.498, 0.278, 3.189]], "Si": [[3.836, 9.528, 6.767], [5.495, 8.075, 0.942], [7.668, 3.246, 0.233], [9.661, 10.301, 5.5]], "Ta": [[7.891, 7.632, 6.01], [10.459, 2.55, 10.358]], "Zr": [[9.755, 2.212, 6.918], [2.012, 0.444, 4.718], [9.879, 10.702, 2.2], [5.355, 7.969, 4.182], [7.868, 3.037, 3.807], [7.33, 0.118, 10.167], [0.916, 7.868, 6.851], [3.1, 3.384, 4.548], [3.012, 7.701, 9.336], [2.529, 2.982, 7.85], [8.576, 8.177, 10.741], [2.23, 6.368, 3.461], [0.391, 6.842, 0.821], [5.12, 4.593, 2.51], [6.55, 0.305, 5.519], [0.366, 10.261, 9.68], [2.655, 9.461, 2.046], [0.199, 3.513, 2.928], [6.211, 2.734, 7.798], [3.65, 0.646, 9.764], [8.883, 5.511, 8.823], [4.451, 6.043, 6.678], [10.646, 5.066, 5.764], [5.349, 0.613, 2.471], [8.147, 6.235, 3.153], [2.68, 4.091, 0.196], [5.528, 5.453, 9.641]]}}, "structure_relaxed_by_dft": {"cubic_cell_side_angstrom": 10.748, "positions_angstrom": {"O": [[1.906, 6.171, 10.382], [1.614, 2.166, 3.652], [1.132, 8.647, 8.734], [0.168, 0.894, 0.487], [3.495, 4.363, 9.077], [4.684, 0.047, 6.234], [4.756, 6.921, 8.481], [5.809, 4.776, 7.677], [4.416, 8.174, 6.057], [6.953, 3.428, 1.667], [0.766, 3.375, 1.033], [9.116, 4.445, 2.884], [7.371, 6.19, 10.142], [0.536, 5.632, 2.4], [8.684, 3.678, 7.792], [9.228, 10.047, 3.977], [5.745, 9.921, 3.972], [9.048, 6.203, 5.049], [6.007, 6.98, 2.116], [6.755, 4.798, 3.782], [3.197, 2.15, 0.209], [4.803, 9.33, 1.698], [9.927, 6.825, 9.895], [2.561, 6.886, 7.449], [8.582, 0.587, 6.151], [6.563, 8.744, 10.622], [6.964, 0.97, 8.404], [2.583, 9.788, 10.735], [6.958, 1.221, 3.536], [1.944, 7.607, 1.821], [0.645, 3.35, 6.844], [7.497, 7.92, 4.042], [2.812, 1.877, 5.889], [2.275, 9.574, 6.187], [3.388, 8.168, 3.604], [8.275, 10.029, 1.204], [4.13, 5.686, 4.281], [9.1, 7.145, 1.651], [10.184, 1.376, 8.788], [4.715, 2.766, 3.318], [7.07, 9.262, 6.316], [4.405, 7.251, 0.1], [6.65, 3.549, 9.763], [2.967, 4.589, 2.378], [4.388, 1.994, 8.286], [1.96, 0.9, 8.776], [9.57, 1.917, 2.737], [9.031, 9.722, 9.428], [1.034, 10.189, 3.067], [0.202, 0.5, 5.743], [6.222, 6.654, 5.712], [1.37, 4.524, 4.46], [9.78, 8.82, 6.229], [10.659, 8.985, 0.611], [3.869, 9.495, 8.402], [9.106, 4.053, 10.595], [1.036, 6.87, 5.087], [9.493, 3.322, 5.113], [8.376, 1.784, 0.066], [5.601, 0.68, 0.371], [4.71, 4.653, 0.576], [6.697, 2.425, 5.846], [10.552, 6.131, 7.427], [3.375, 4.271, 6.39], [1.076, 3.437, 9.391], [7.985, 6.885, 7.719], [3.486, 0.285, 3.181]], "Si": [[3.841, 9.525, 6.769], [5.495, 8.074, 0.938], [7.663, 3.253, 0.238], [9.652, 10.285, 5.491]], "Ta": [[7.883, 7.618, 6.01], [10.456, 2.551, 10.352]], "Zr": [[9.731, 2.197, 6.913], [2.018, 0.427, 4.721], [9.873, 10.693, 2.198], [5.341, 7.957, 4.18], [7.855, 3.034, 3.811], [7.341, 0.111, 10.152], [0.914, 7.865, 6.843], [3.092, 3.373, 4.531], [2.998, 7.688, 9.337], [2.535, 2.971, 7.836], [8.569, 8.161, 10.725], [2.229, 6.368, 3.469], [0.39, 6.853, 0.832], [5.113, 4.596, 2.521], [6.543, 0.306, 5.508], [0.385, 10.271, 9.664], [2.643, 9.449, 2.041], [0.203, 3.521, 2.929], [6.225, 2.755, 7.791], [3.674, 0.641, 9.762], [8.88, 5.515, 8.81], [4.454, 6.034, 6.677], [10.635, 5.055, 5.763], [5.339, 0.62, 2.469], [8.144, 6.232, 3.144], [2.67, 4.089, 0.194], [5.515, 5.461, 9.651]]}}, "run_times": ["melt and quench on the learned potential PET-MAD-S 1.6 (with VASP's single points, to correct its pressure), 6 runs (100 to 101 atoms): 7,303 to 11,022 s each on 4 vCPUs (AMD EPYC).", "r²SCAN+rVV10 relaxation in VASP, 6 runs (100 to 101 atoms): 326 to 713 s each on 16 vCPUs (AMD EPYC, Intel Xeon).", "r²SCAN response to a field in VASP, 4 runs (100 to 101 atoms): 1,752 to 2,293 s each on 16 vCPUs (AMD EPYC, Intel Xeon).", "r²SCAN+rVV10 force constants in VASP, 4 runs (100 to 101 atoms): 612 to 753 s each on 16 vCPUs (AMD EPYC, Intel Xeon).", "r²SCAN+rVV10 elastic constants in VASP, 6 runs (100 to 101 atoms): 937 to 1,343 s each on 16 vCPUs (AMD EPYC).", "HSE06 levels in VASP, 4 runs (100 to 101 atoms): 214 to 293 s each on 16 vCPUs (AMD EPYC, Intel Xeon).", "r²SCAN optical spectrum in VASP, 4 runs (100 to 101 atoms): 733 to 1,286 s each on 16 vCPUs (AMD EPYC, Intel Xeon)."]}